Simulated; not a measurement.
{"formula": "LiTlMnBr4", "space_group": "I-4", "property": "magnetic ground state among collinear orders", "method": {"name": "r²SCAN+U+rVV10 (U = 1.7 eV on Mn)", "program": "dft", "known_error": "On oxides and halides with a U in our tests, it told rightly whether a magnet has a net moment or is an antiferromagnet in 158 of 184, missed measured ordered moments by 0.3 μB on average, and gave an order to 10 of 11 that really have none. Its competing phases and elements may have used any of our builds. Put on one zero, their energies agreed within 0.13 meV per atom in nine of ten, but about one magnetic run in fifty ended in another state."}, "notes": ["The moments are spins alone, and a site's is that within a sphere whose radius is about 0.4 of its atom's shortest bond.", "The values with spin–orbit coupling rest on a further run, with no atom moved and the spins started along c. All the others leave it out.", "In our tests on five chlorides and bromides, the gap in r²SCAN with a U was up to 1.5 eV too narrow.", "With spin–orbit coupling a gap in r²SCAN+U+rVV10 is usually too narrow, so it needn't be nearer the real one than the gap without."], "caution": "Some of these results are doubtful; see the notes after them.", "values": {"magnetic_order": "antiferromagnetic", "kind_of_order_is_decided_in_this_method": true, "net_moment_μB_per_formula_unit": 0.0, "site_moments_μB": {"Mn": [4.47, -4.47]}, "with_spin_orbit": {"sizes_of_spin_moments_μB": {"Mn": 4.47}}, "without_it_on_the_same_k_points": {"sizes_of_spin_moments_μB": {"Mn": 4.47}}, "list_of_orders": [{"order": "the ground state's order (spins opposed in all of the Mn–Mn pairs at 6.60 Å and none at 7.23 Å)", "energy_meV_per_magnetic_atom": -1.0}, {"order": "spins opposed in half of the Mn–Mn pairs at 6.60 Å and all at 7.23 Å", "energy_meV_per_magnetic_atom": -0.9}, {"order": "spins opposed in half of the Mn–Mn pairs at 6.60 Å and half at 7.23 Å", "energy_meV_per_magnetic_atom": -0.7}, {"order": "parallel spins", "energy_meV_per_magnetic_atom": 0}]}, "structure": {"cell": {"a": 7.233, "c": 8.334}, "sites": [["Li", "2a", 0, 0, 0], ["Tl", "2b", 0, 0, 0.5], ["Mn", "2c", 0, 0.5, 0.25], ["Br", "8g", 0.1904, 0.2227, 0.1586]], "relaxed_in": "r²SCAN+U+rVV10 (U = 1.7 eV on Mn)", "starting_structure": "a calculated one from the Alexandria database"}, "ground_state": {"method": "r²SCAN+U+rVV10", "program": "dft", "energy_above_hull_meV_per_atom": 89}, "notes_on_the_results": {"notes": ["By their coarse meshes of k-points, the list's energies can be several meV off.", "Spins are opposed in all of the Mn–Mn pairs at 6.60 Å and in none at 7.23 Å. The spins form alternating (001) layers, 4.2 Å apart. With its spins parallel, the net moment is 5.00 μB per formula unit, which counts the spin outside the spheres too.", "This is the lowest state found from seven collinear starts. The list's distances and energies, per Mn, are from rougher runs with fewer k-points, on the structure relaxed from parallel spins. With the full k-points, and relaxed only where that promised a gain, this state lies 1.0 meV per Mn below parallel spins. Relaxing this order promised next to no gain, so its structure is the one to which the parallel start relaxed."]}}